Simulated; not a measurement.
{"formula": "IrInGe", "space_group": "P4/nmm", "property": "band gap", "method": {"name": "HSE06, without phonons or spin–orbit coupling", "program": "dft", "known_error": "In our tests HSE06 closed several narrow gaps, of up to 0.3 eV, and an optical one of 0.75 eV. A zero can also be false where the real crystal has a lower symmetry."}, "values": {"band_gap_eV": 0.0, "band_gap_with_spin_orbit_eV": null}, "structure": {"origin_choice": 2, "cell": {"a": 4.337, "c": 6.107}, "sites": [["Ir", "2c", 0.25, 0.25, 0.2957], ["In", "2a", 0.75, 0.25, 0], ["Ge", "2b", 0.75, 0.25, 0.5]], "relaxed_in": "r²SCAN", "starting_structure": "a guess, made by putting other elements into another crystal's structure, and relaxing or resizing it with learned potentials"}, "ground_state": {"method": "r²SCAN", "program": "dft", "energy_above_hull_meV_per_atom": 30, "band_gap_eV": 0.0, "band_gap_with_spin_orbit_eV": 0.0, "magnetic_order": "none"}, "notes_on_the_results": {"notes": ["HSE06 with spin–orbit coupling wasn't run, since so plain a metal would have no gap with it either."]}, "run_times": {"this_property": ["HSE06 single point with band energies (6 atoms, 180 k-points, bands at 9 k-points): 22 s on 16 vCPUs (AMD EPYC)."]}}